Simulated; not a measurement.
{"material": "amorphous SiO₂/largely crystalline HfO₂ with an oxide layer of Pa", "family": "dipole layers between amorphous silica and largely crystalline hafnia", "design": {"dopant": "Pa", "codopant": null, "share": 50}, "added_cations_1e14_per_cm2": {"Pa": 7.26}, "method": "Learned potentials made this structure. NEP89 quenched the two films, and PET-MAD relaxed them, and then, with every mass set to 25 u, melted the middle of the stack at 5000 K, held it at 3200 K for 4.5 ps, cooled it to 1400 K in 9 ps and then to 100 K, and relaxed it. r²SCAN at 500 eV (PAW, Γ point, dipole correction) then relaxed it for up to 12 steps, towards 0.12 eV/Å. Atoms tagged 0 stayed where the potentials put them, and those tagged 2 moved as one body. The undoped stacks' and crystalline oxides' values were calculated beforehand in the DFT code, with the same PAW files. A threshold shift is the vacuum step of a blank, which is the same stack with a layer of HfO₂, less this stack's.", "check_against_measurements": "This method missed its check: for six elements, differences between mean shifts were 0.32 V off, where 0.25 was allowed and predicting no change gives 0.44. That supports a large change's direction, and not its size. The other quantities are unchecked. No measured shift was compared for Pa.", "limits": "There is no silicon channel, gate metal or fixed charge, and the layer was put at the interface by hand. The potentials have no explicit long-range electrostatics. PET-MAD's energies favour large dipoles more than r²SCAN's do, so it probably exaggerates differences between layers. The slab's free faces can set its gap. The melt's height is fixed by an assumed volume for each oxide, which the added thickness mostly repeats.", "note": "This is one small glass. Its step scatters from glass to glass by 0.6 to 1.2 V, depending on the layer, so only the mean of many is a prediction. A state's shares are as the DFT code divides it among the atoms, and another division would give other shares.", "zero_of_the_shifts": "The blank only adds HfO₂ to HfO₂, which should shift nothing, yet its vacuum step lies 0.26 ± 0.05 V from that of the stack with no layer, for an unknown cause. So the zero of these shifts is unsure by about that much, and those from the blank were mostly more negative than the measured ones.", "threshold_shift_of_all_cells_V": {"mean": -0.263, "standard_error": 0.056, "cells": 127, "mean_from_the_stack_with_no_layer": 0.001}, "r2SCAN": {"vacuum_step_hafnia_less_silica_eV": -2.137, "slab_gap_eV": 2.727, "highest_filled_state_shares": {"O": 0.76, "Si": 0.02, "Hf": 0.0, "Pa": 0.22}, "lowest_empty_state_shares": {"O": 0.13, "Si": 0.0, "Hf": 0.03, "Pa": 0.84}, "threshold_shift_V": -0.249, "largest_force_left_eV_per_angstrom": 0.072, "dopants": {"Pa": {"effective_coordination_number": 5.0, "oxygen_bond_angstrom": 2.153, "share_of_its_oxygens_on_Si": 0.42, "share_of_its_oxygens_on_Hf": 0.39}}, "Si_O_Si_bridges": 39, "oxygens_on_one_Si": 18, "O_O_bonds": 0}, "structure_from_the_learned_potentials": {"cell_angstrom": [10.5, 10.5, 30.0], "elements": "O Si Si Si O O O Si O O O Si Si O Si O Si Si Si O Si O O Si O O O Si Si O O O O O Si O O Si O O Si O O O O Si O O Si O O O O Si O Si O O O Si Si O O Si O O O O O O O O Hf O O Hf O O O O Hf O O Hf Hf O Hf O O O Hf O Hf O O O O O Hf O Hf O O O Hf O O Hf O O Hf Hf O O Hf O O O O Hf Hf O O O O Hf O Hf O O Hf O O O Hf O O O Hf O Hf O O Hf O O O Pa O O O O O Pa O Pa O O O O O Pa O O O O Pa Pa O Pa Pa O", "tags": "1110001111100100011011100101100111000101100000110010101100000111001000012121221112122112221111122121211122121111212222112211112222121122222211211111111111111111111111111111", "positions_angstrom": [[9.025, 2.221, 15.945], [5.366, 3.245, 11.283], [6.386, 7.384, 9.368], [1.159, 3.825, 6.172], [6.919, 7.622, 6.188], [6.469, 1.469, 6.409], [10.122, 4.525, 10.242], [9.961, 5.159, 11.76], [9.369, 1.503, 12.95], [7.672, 0.323, 11.35], [9.262, 5.242, 15.108], [8.874, 3.632, 6.498], [10.361, 4.846, 8.673], [2.021, 1.187, 12.536], [3.841, 4.795, 5.976], [1.033, 4.197, 7.759], [7.846, 0.888, 7.087], [7.019, 1.108, 10.077], [4.625, 9.806, 10.126], [4.77, 3.497, 5.577], [6.863, 5.802, 11.953], [10.035, 0.805, 10.452], [4.006, 10.014, 11.601], [8.081, 8.376, 7.072], [1.217, 0.791, 8.409], [8.345, 5.148, 12.236], [1.856, 8.238, 7.59], [2.448, 10.228, 12.034], [0.592, 10.414, 9.619], [8.982, 2.022, 6.791], [10.392, 9.069, 9.041], [6.334, 6.941, 12.962], [5.539, 0.578, 9.874], [6.993, 6.377, 10.441], [2.26, 1.358, 7.306], [3.602, 4.779, 7.575], [3.718, 9.927, 8.799], [9.245, 0.376, 11.812], [2.317, 4.683, 5.384], [6.75, 2.636, 10.588], [0.358, 5.172, 15.596], [7.567, 8.204, 8.631], [1.594, 2.268, 6.157], [10.159, 4.002, 5.546], [4.715, 6.122, 5.654], [6.066, 3.047, 6.46], [5.399, 8.396, 10.133], [0.043, 5.531, 17.171], [0.318, 7.854, 8.065], [0.245, 6.421, 8.839], [3.597, 0.885, 14.838], [8.157, 9.908, 6.53], [9.722, 9.443, 12.352], [4.162, 3.597, 8.517], [10.491, 3.954, 12.703], [5.636, 7.459, 14.35], [7.372, 3.883, 5.936], [3.384, 2.216, 8.118], [7.768, 0.681, 8.672], [3.17, 9.232, 7.423], [5.41, 7.195, 6.664], [4.279, 3.702, 10.113], [5.581, 9.106, 14.272], [3.763, 3.876, 16.706], [5.585, 6.609, 8.179], [2.811, 0.039, 6.53], [2.132, 9.071, 13.131], [9.612, 7.793, 6.944], [8.996, 4.578, 7.82], [4.389, 8.449, 6.732], [5.712, 3.369, 8.032], [1.688, 9.862, 10.65], [4.275, 10.407, 24.188], [1.92, 5.203, 20.887], [5.748, 10.408, 22.803], [3.055, 10.39, 20.404], [2.983, 8.664, 24.56], [8.268, 6.906, 22.608], [7.085, 1.659, 21.029], [7.101, 8.607, 20.922], [0.415, 1.724, 19.213], [8.271, 3.407, 22.61], [9.526, 8.876, 20.422], [4.276, 3.407, 24.19], [6.86, 5.16, 23.094], [4.319, 8.797, 20.35], [0.901, 5.112, 18.908], [5.743, 6.908, 22.801], [0.176, 1.657, 24.611], [0.176, 8.658, 24.613], [6.014, 5.162, 19.151], [9.933, 3.67, 19.356], [8.351, 3.204, 20.543], [7.332, 5.172, 20.931], [1.252, 6.448, 15.054], [3.022, 10.408, 22.602], [5.423, 8.656, 24.616], [1.893, 8.566, 20.961], [9.528, 3.407, 24.191], [2.087, 7.003, 18.83], [1.609, 5.162, 23.089], [3.968, 0.004, 18.442], [2.771, 5.128, 17.121], [4.13, 6.932, 14.685], [1.613, 1.659, 23.087], [0.492, 6.91, 22.798], [4.325, 1.836, 20.214], [6.863, 1.657, 23.096], [0.897, 3.714, 15.156], [1.827, 1.645, 20.946], [5.401, 8.826, 18.434], [8.373, 7.08, 20.518], [5.748, 3.408, 22.804], [0.848, 1.222, 17.175], [1.612, 8.66, 23.086], [0.497, 10.409, 22.797], [0.174, 5.159, 24.613], [5.421, 5.159, 24.616], [3.966, 3.821, 15.128], [3.096, 3.4, 20.573], [9.525, 6.908, 24.19], [8.274, 10.401, 22.61], [2.711, 4.532, 12.452], [6.586, 6.783, 15.518], [9.084, 8.102, 14.943], [8.168, 10.476, 20.372], [3.02, 3.41, 22.606], [9.53, 10.405, 24.19], [8.234, 5.16, 24.564], [8.236, 1.66, 24.565], [0.547, 8.398, 19.223], [2.98, 5.164, 24.56], [7.839, 10.495, 14.818], [6.0, 1.111, 16.506], [6.861, 8.658, 23.094], [3.016, 6.917, 22.604], [0.495, 3.41, 22.798], [2.984, 1.66, 24.559], [4.272, 6.909, 24.189], [5.424, 1.657, 24.616], [3.38, 6.943, 20.423], [1.438, 10.283, 19.15], [8.234, 8.657, 24.566], [2.987, 7.062, 16.255], [4.677, 2.293, 12.404], [0.305, 10.257, 14.962], [6.89, 2.495, 14.1], [2.682, 3.032, 13.509], [6.51, 10.498, 19.118], [4.452, 4.953, 20.463], [7.027, 3.338, 19.018], [7.606, 6.386, 18.702], [1.869, 3.303, 19.004], [2.582, 0.148, 16.502], [9.148, 0.59, 18.534], [5.505, 1.753, 18.345], [5.137, 4.168, 17.599], [0.028, 6.609, 12.188], [7.134, 8.704, 17.362], [1.808, 8.713, 16.357], [9.585, 1.534, 20.759], [5.944, 0.699, 14.269], [10.189, 6.503, 19.827], [4.921, 6.876, 18.929], [3.512, 2.327, 17.227], [9.866, 8.424, 17.587], [9.32, 0.144, 16.328], [0.304, 8.221, 13.709], [4.243, 8.549, 16.868], [9.005, 3.206, 14.113], [8.315, 7.136, 16.64], [5.812, 4.603, 12.025]]}, "structure_after_r2SCAN": {"cell_angstrom": [10.5, 10.5, 30.0], "elements": "O Si Si Si O O O Si O O O Si Si O Si O Si Si Si O Si O O Si O O O Si Si O O O O O Si O O Si O O Si O O O O Si O O Si O O O O Si O Si O O O Si Si O O Si O O O O O O O O Hf O O Hf O O O O Hf O O Hf Hf O Hf O O O Hf O Hf O O O O O Hf O Hf O O O Hf O O Hf O O Hf Hf O O Hf O O O O Hf Hf O O O O Hf O Hf O O Hf O O O Hf O O O Hf O Hf O O Hf O O O Pa O O O O O Pa O Pa O O O O O Pa O O O O Pa Pa O Pa Pa O", "tags": "1110001111100100011011100101100111000101100000110010101100000111001000012121221112122112221111122121211122121111212222112211112222121122222211211111111111111111111111111111", "positions_angstrom": [[9.221, 1.953, 15.822], [5.345, 3.191, 11.23], [6.413, 7.343, 9.363], [1.159, 3.825, 6.172], [6.919, 7.622, 6.188], [6.469, 1.469, 6.409], [10.172, 4.388, 10.196], [9.992, 4.943, 11.712], [9.541, 1.299, 12.993], [7.718, 0.279, 11.363], [9.408, 5.108, 14.977], [8.874, 3.632, 6.498], [10.361, 4.846, 8.673], [2.092, 0.975, 12.759], [3.841, 4.795, 5.976], [1.033, 4.197, 7.759], [7.846, 0.888, 7.087], [7.04, 1.055, 10.081], [4.639, 9.734, 10.112], [4.77, 3.497, 5.577], [6.93, 5.658, 11.882], [10.058, 0.781, 10.459], [4.048, 9.938, 11.609], [8.081, 8.376, 7.072], [1.217, 0.791, 8.409], [8.383, 4.926, 12.184], [1.856, 8.238, 7.59], [2.494, 10.092, 12.046], [0.61, 10.406, 9.604], [8.982, 2.022, 6.791], [10.392, 9.069, 9.041], [6.468, 6.765, 12.941], [5.578, 0.488, 9.901], [7.061, 6.3, 10.401], [2.26, 1.358, 7.306], [3.602, 4.779, 7.575], [3.718, 9.927, 8.799], [9.299, 0.249, 11.797], [2.317, 4.683, 5.384], [6.737, 2.58, 10.562], [0.482, 4.996, 15.485], [7.567, 8.204, 8.631], [1.594, 2.268, 6.157], [10.159, 4.002, 5.546], [4.715, 6.122, 5.654], [6.066, 3.047, 6.46], [5.409, 8.322, 10.152], [0.21, 5.304, 17.068], [0.318, 7.854, 8.065], [0.245, 6.421, 8.839], [3.894, 0.249, 14.914], [8.157, 9.908, 6.53], [9.792, 9.292, 12.259], [4.162, 3.597, 8.517], [10.558, 3.729, 12.619], [5.731, 7.151, 14.35], [7.372, 3.883, 5.936], [3.384, 2.216, 8.118], [7.768, 0.681, 8.672], [3.17, 9.232, 7.423], [5.41, 7.195, 6.664], [4.26, 3.724, 10.104], [5.774, 8.79, 14.293], [3.909, 3.436, 16.572], [5.585, 6.609, 8.179], [2.811, 0.039, 6.53], [2.163, 8.788, 12.966], [9.612, 7.793, 6.944], [8.996, 4.578, 7.82], [4.389, 8.449, 6.732], [5.712, 3.369, 8.032], [1.729, 9.906, 10.638], [4.53, 10.045, 23.985], [2.143, 4.828, 20.704], [6.002, 10.046, 22.6], [3.306, 10.036, 20.232], [3.237, 8.303, 24.357], [8.522, 6.544, 22.406], [7.298, 1.327, 20.797], [7.377, 8.26, 20.746], [0.625, 1.388, 19.069], [8.525, 3.045, 22.407], [9.788, 8.569, 20.095], [4.53, 3.046, 23.988], [7.114, 4.798, 22.892], [4.568, 8.428, 20.184], [1.135, 4.74, 18.744], [5.997, 6.547, 22.598], [0.431, 1.295, 24.408], [0.43, 8.297, 24.411], [6.242, 4.838, 18.963], [10.154, 3.338, 19.191], [8.564, 2.865, 20.342], [7.57, 4.822, 20.725], [1.382, 6.306, 15.016], [3.276, 10.047, 22.4], [5.678, 8.294, 24.413], [2.128, 8.202, 20.714], [9.782, 3.045, 23.988], [2.386, 6.558, 18.64], [1.863, 4.8, 22.886], [4.234, -0.341, 18.315], [2.919, 4.704, 16.979], [4.234, 6.606, 14.691], [1.867, 1.298, 22.885], [0.746, 6.549, 22.595], [4.552, 1.468, 20.088], [7.117, 1.296, 22.893], [0.994, 3.555, 15.018], [2.06, 1.298, 20.773], [5.595, 8.487, 18.235], [8.678, 6.769, 20.315], [6.002, 3.047, 22.601], [0.968, 0.899, 17.024], [1.866, 8.298, 22.884], [0.751, 10.048, 22.594], [0.428, 4.797, 24.411], [5.675, 4.797, 24.414], [3.99, 3.32, 14.989], [3.332, 3.046, 20.387], [9.78, 6.546, 23.988], [8.528, 10.04, 22.408], [2.762, 4.684, 12.478], [6.695, 6.407, 15.468], [9.182, 7.935, 14.826], [8.413, 10.109, 20.177], [3.274, 3.048, 22.404], [9.785, 10.044, 23.987], [8.488, 4.798, 24.362], [8.491, 1.298, 24.363], [0.858, 8.051, 18.845], [3.234, 4.802, 24.357], [7.971, 10.292, 14.676], [6.262, 0.809, 16.408], [7.115, 8.296, 22.891], [3.27, 6.556, 22.402], [0.749, 3.048, 22.596], [3.238, 1.299, 24.356], [4.527, 6.548, 23.986], [5.678, 1.296, 24.414], [3.626, 6.594, 20.248], [1.697, 10.002, 18.961], [8.488, 8.296, 24.364], [3.086, 6.702, 16.304], [4.56, 2.254, 12.275], [0.624, 9.757, 15.032], [7.018, 2.275, 13.933], [2.61, 3.036, 13.251], [6.719, 10.129, 18.961], [4.694, 4.599, 20.27], [7.271, 3.036, 18.792], [7.802, 6.125, 18.549], [2.087, 2.93, 18.838], [2.731, -0.236, 16.509], [9.298, 0.337, 18.36], [5.771, 1.42, 18.268], [5.283, 3.768, 17.464], [0.056, 6.394, 12.106], [7.274, 8.424, 17.1], [1.891, 8.315, 16.882], [9.811, 1.192, 20.602], [6.052, 0.38, 14.251], [10.478, 6.213, 19.606], [5.125, 6.525, 18.697], [3.714, 1.899, 17.157], [9.894, 8.204, 17.413], [9.476, -0.131, 16.201], [0.352, 7.983, 13.558], [4.353, 8.26, 16.718], [9.011, 3.001, 14.048], [8.47, 6.845, 16.488], [5.835, 4.516, 11.992]]}, "run_times": ["melt and quench of 2 cells with the learned potential PET-MAD, 64 runs (172 atoms): 2,159 to 5,336 s each on 4 vCPUs (AMD EPYC, Intel Xeon).", "r²SCAN relaxation, 128 runs (172 atoms): 265 to 5,356 s each on 16 vCPUs (AMD EPYC, Intel Xeon).", "HSE06 single point, 4 runs (172 atoms): 489 to 1,378 s each on 16 vCPUs (AMD EPYC, Intel Xeon)."]}